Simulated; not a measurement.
{"material": "amorphous Zr₀.₈Lu₀.₂O₁.₉ on GaN", "family": "amorphous insulators on GaN and silicon carbide", "design": {"channel": "GaN", "host": "Zr", "guest": "Lu", "share": 0.2, "nitrogen": 0}, "what": "one periodic stack of amorphous Zr₀.₈Lu₀.₂O₁.₉ and GaN(0001), with two interfaces", "formula": "Ga120Lu8Zr32H18N120O85", "method": "Quenched from the melt with the learned potential PET-MAD, and partly relaxed in r²SCAN with the channel's inner planes held. The barriers use this stack's line-up, HSE06 edges for the channel, and dielectric-dependent PBE0 edges for the vibrating glass. The channel is two mirrored halves, whose backs are capped with hydrogen and face each other across a gap.", "check_against_measurements": {"summary": "Barriers for holes were compared with 18 photoemission values from three groups, mostly of simple oxides on GaN. A change of insulator within one group's values was 0.63 eV off, against 1.03 eV for predicting no change, but among the metal oxides alone it was hardly better than predicting no change. Barriers for electrons failed the same check (1.6 eV off, no better than no change), and oxynitrides, the interface's own dipole and the other properties are unchecked.", "properties": {"barrier for holes": {"bar": "missed, with an error in a change of 0.63 eV, where 0.5 was allowed and predicting no change gives 1.03", "least_change_taken_as_resolved": "0.65 eV"}}, "failed": {"barrier for electrons": "an error in a change of 1.63 eV, against a bar of 0.50 and 1.60 for predicting no change"}}, "known_limit": "Against 12 measured cases on GaN and SiC, ten of this method's conduction edges were within about 0.8 eV, as often high as low. MgO's was about 3 eV too low, and that of an oxide of Al and Ti 1.5 eV too high. So a change in the barrier for electrons between insulators was no better than predicting none.", "caveats": ["By our own rule, a cell is partly crystallised if its cations' strongest Bragg peak is over half a perfect crystal's. Glassy ones have 0.15 to 0.4 of it, and some lie between.", "The hybrid's gaps of these glasses can miss those of real films by about 2 eV either way. Silica's is 9.9 eV against a measured 8.9 (Afanas'ev and Stesmans, 2000), and MgO's barriers on GaN are 2.3 eV for holes and 0.1 for electrons, against a measured 1.2 and 2.8 (Supardan and colleagues, 2019)."], "against_photoemission": "This very pair wasn't compared. In the check's ZrO₂ on GaN, the insulator's conduction edge over the channel's valence edge is 0.32 eV below one group's measured value, and the barrier for holes is 0.75 eV above one group's measured value. This design may miss by another amount.", "quench_ps": 13.8, "partly_crystallised": false, "strongest_bragg_peak_of_the_cations": 0.283, "barriers_ev": {"electrons": 1.556, "holes": 0.958}, "r2scan_gap_at_one_k_point_ev": 1.932, "largest_force_left_ev_angstrom": 0.093, "structure_from_learned_potential": {"lattice_angstrom": [[9.567, 5.524, 0.0], [-9.567, 5.524, 0.0], [0.0, 0.0, 47.448]], "sites_fractional": [["Ga", 0.9982, 0.4963, 0.5921], ["Ga", 0.1658, 0.8286, 0.5931], ["Ga", 0.9996, 0.9944, 0.5909], ["Ga", 0.1676, 0.3329, 0.591], ["Ga", 0.3338, 0.6677, 0.5915], ["Ga", 0.3354, 0.1673, 0.5927], ["Ga", 0.5011, 0.5003, 0.5899], ["Ga", 0.6643, 0.8328, 0.5916], ["Ga", 0.4984, 0.0006, 0.5898], ["Ga", 0.6669, 0.3343, 0.59], ["Ga", 0.832, 0.6649, 0.5923], ["Ga", 0.8302, 0.1645, 0.5924], ["N", 0.1651, 0.6635, 0.5782], ["N", 0.3285, 0.9981, 0.5785], ["N", 0.167, 0.1642, 0.5783], ["N", 0.3332, 0.5008, 0.5779], ["N", 0.4991, 0.8334, 0.5773], ["N", 0.4993, 0.3327, 0.5772], ["N", 0.668, 0.6676, 0.5779], ["N", 0.8329, 0.9971, 0.5782], ["N", 0.6664, 0.1668, 0.5773], ["N", 0.8347, 0.5011, 0.5779], ["N", 0.9998, 0.8288, 0.5782], ["N", 0.9998, 0.3315, 0.5782], ["Ga", 0.1663, 0.6664, 0.5371], ["Ga", 0.3319, 0.9996, 0.5371], ["Ga", 0.167, 0.1662, 0.537], ["Ga", 0.3331, 0.5003, 0.5366], ["Ga", 0.5, 0.8331, 0.5365], ["Ga", 0.4996, 0.3328, 0.5364], ["Ga", 0.6675, 0.6672, 0.5367], ["Ga", 0.8333, 0.9997, 0.537], ["Ga", 0.6672, 0.1667, 0.5365], ["Ga", 0.834, 0.5007, 0.5368], ["Ga", 0.0001, 0.8324, 0.537], ["Ga", 0.9998, 0.3331, 0.537], ["N", 0.0, 0.5, 0.5231], ["N", 0.1667, 0.8333, 0.5231], ["N", 0.0, 0.0, 0.5231], ["N", 0.1667, 0.3333, 0.5231], ["N", 0.3333, 0.6667, 0.5231], ["N", 0.3333, 0.1667, 0.5231], ["N", 0.5, 0.5, 0.5231], ["N", 0.6667, 0.8333, 0.5231], ["N", 0.5, 0.0, 0.5231], ["N", 0.6667, 0.3333, 0.5231], ["N", 0.8333, 0.6667, 0.5231], ["N", 0.8333, 0.1667, 0.5231], ["Ga", 0.0, 0.5, 0.4819], ["Ga", 0.1667, 0.8333, 0.4819], ["Ga", 0.0, 0.0, 0.4819], ["Ga", 0.1667, 0.3333, 0.4819], ["Ga", 0.3333, 0.6667, 0.4819], ["Ga", 0.3333, 0.1667, 0.4819], ["Ga", 0.5, 0.5, 0.4819], ["Ga", 0.6667, 0.8333, 0.4819], ["Ga", 0.5, 0.0, 0.4819], ["Ga", 0.6667, 0.3333, 0.4819], ["Ga", 0.8333, 0.6667, 0.4819], ["Ga", 0.8333, 0.1667, 0.4819], ["N", 0.1667, 0.6667, 0.4684], ["N", 0.3333, 1.0, 0.4684], ["N", 0.1667, 0.1667, 0.4684], ["N", 0.3333, 0.5, 0.4684], ["N", 0.5, 0.8333, 0.4684], ["N", 0.5, 0.3333, 0.4684], ["N", 0.6667, 0.6667, 0.4684], ["N", 0.8333, 1.0, 0.4684], ["N", 0.6667, 0.1667, 0.4684], ["N", 0.8333, 0.5, 0.4684], ["N", 0.0, 0.8333, 0.4684], ["N", 1.0, 0.3333, 0.4684], ["Ga", 0.1667, 0.6667, 0.4271], ["Ga", 0.3333, 1.0, 0.4271], ["Ga", 0.1667, 0.1667, 0.4271], ["Ga", 0.3333, 0.5, 0.4271], ["Ga", 0.5, 0.8333, 0.4271], ["Ga", 0.5, 0.3333, 0.4271], ["Ga", 0.6667, 0.6667, 0.4271], ["Ga", 0.8333, 1.0, 0.4271], ["Ga", 0.6667, 0.1667, 0.4271], ["Ga", 0.8333, 0.5, 0.4271], ["Ga", 0.0, 0.8333, 0.4271], ["Ga", 1.0, 0.3333, 0.4271], ["N", 0.0, 0.5, 0.4136], ["N", 0.1667, 0.8333, 0.4136], ["N", 0.0, 0.0, 0.4136], ["N", 0.1667, 0.3333, 0.4136], ["N", 0.3333, 0.6667, 0.4136], ["N", 0.3333, 0.1667, 0.4136], ["N", 0.5, 0.5, 0.4136], ["N", 0.6667, 0.8333, 0.4136], ["N", 0.5, 0.0, 0.4136], ["N", 0.6667, 0.3333, 0.4136], ["N", 0.8333, 0.6667, 0.4136], ["N", 0.8333, 0.1667, 0.4136], ["Ga", 0.0, 0.5, 0.3724], ["Ga", 0.1667, 0.8333, 0.3724], ["Ga", 0.0, 0.0, 0.3724], ["Ga", 0.1667, 0.3333, 0.3724], ["Ga", 0.3333, 0.6667, 0.3724], ["Ga", 0.3333, 0.1667, 0.3724], ["Ga", 0.5, 0.5, 0.3724], ["Ga", 0.6667, 0.8333, 0.3724], ["Ga", 0.5, 0.0, 0.3724], ["Ga", 0.6667, 0.3333, 0.3724], ["Ga", 0.8333, 0.6667, 0.3724], ["Ga", 0.8333, 0.1667, 0.3724], ["N", 0.1667, 0.6667, 0.3589], ["N", 0.3333, 1.0, 0.3589], ["N", 0.1667, 0.1667, 0.3589], ["N", 0.3333, 0.5, 0.3589], ["N", 0.5, 0.8333, 0.3589], ["N", 0.5, 0.3333, 0.3589], ["N", 0.6667, 0.6667, 0.3589], ["N", 0.8333, 1.0, 0.3589], ["N", 0.6667, 0.1667, 0.3589], ["N", 0.8333, 0.5, 0.3589], ["N", 0.0, 0.8333, 0.3589], ["N", 1.0, 0.3333, 0.3589], ["H", 0.3333, 1.0, 0.3374], ["H", 0.1667, 0.1667, 0.3374], ["H", 0.3333, 0.5, 0.3374], ["H", 0.5, 0.8333, 0.3374], ["H", 0.6667, 0.6667, 0.3374], ["H", 0.6667, 0.1667, 0.3374], ["H", 0.8333, 0.5, 0.3374], ["H", 0.0, 0.8333, 0.3374], ["H", 1.0, 0.3333, 0.3374], ["Ga", 0.0023, 0.5011, 0.001], ["Ga", 0.1705, 0.8357, 0.0015], ["Ga", 0.0084, 0.007, 0.0009], ["Ga", 0.166, 0.3347, 0.9991], ["Ga", 0.3403, 0.6687, 0.0015], ["Ga", 0.3358, 0.1738, 0.0016], ["Ga", 0.5089, 0.5072, 0.9989], ["Ga", 0.6689, 0.8419, 0.9993], ["Ga", 0.5049, 0.0091, 0.9981], ["Ga", 0.6717, 0.3411, 0.0014], ["Ga", 0.8406, 0.6793, 0.0032], ["Ga", 0.836, 0.1686, 0.9998], ["N", 0.1713, 0.6677, 0.0136], ["N", 0.3375, 0.0045, 0.0128], ["N", 0.1698, 0.1736, 0.0146], ["N", 0.3373, 0.4997, 0.0125], ["N", 0.5019, 0.8411, 0.0132], ["N", 0.5056, 0.3414, 0.0141], ["N", 0.6701, 0.676, 0.0138], ["N", 0.8379, 0.0032, 0.0129], ["N", 0.6712, 0.1726, 0.0131], ["N", 0.8393, 0.5082, 0.0138], ["N", 0.0087, 0.8416, 0.0152], ["N", 0.0005, 0.3343, 0.0139], ["Ga", 0.1672, 0.6665, 0.055], ["Ga", 0.3346, 0.0007, 0.0545], ["Ga", 0.167, 0.1678, 0.0551], ["Ga", 0.3338, 0.4989, 0.0543], ["Ga", 0.5006, 0.835, 0.0546], ["Ga", 0.5008, 0.3349, 0.0549], ["Ga", 0.6662, 0.6677, 0.0549], ["Ga", 0.8338, 0.0002, 0.0544], ["Ga", 0.6671, 0.167, 0.0545], ["Ga", 0.8342, 0.5007, 0.0551], ["Ga", 0.0015, 0.8349, 0.0557], ["Ga", 0.0002, 0.3329, 0.0548], ["N", 0.0, 0.5, 0.0682], ["N", 0.1667, 0.8333, 0.0682], ["N", 0.0, 0.0, 0.0682], ["N", 0.1667, 0.3333, 0.0682], ["N", 0.3333, 0.6667, 0.0682], ["N", 0.3333, 0.1667, 0.0682], ["N", 0.5, 0.5, 0.0682], ["N", 0.6667, 0.8333, 0.0682], ["N", 0.5, 0.0, 0.0682], ["N", 0.6667, 0.3333, 0.0682], ["N", 0.8333, 0.6667, 0.0682], ["N", 0.8333, 0.1667, 0.0682], ["Ga", 0.0, 0.5, 0.1095], ["Ga", 0.1667, 0.8333, 0.1095], ["Ga", 0.0, 0.0, 0.1095], ["Ga", 0.1667, 0.3333, 0.1095], ["Ga", 0.3333, 0.6667, 0.1095], ["Ga", 0.3333, 0.1667, 0.1095], ["Ga", 0.5, 0.5, 0.1095], ["Ga", 0.6667, 0.8333, 0.1095], ["Ga", 0.5, 0.0, 0.1095], ["Ga", 0.6667, 0.3333, 0.1095], ["Ga", 0.8333, 0.6667, 0.1095], ["Ga", 0.8333, 0.1667, 0.1095], ["N", 0.1667, 0.6667, 0.123], ["N", 0.3333, 1.0, 0.123], ["N", 0.1667, 0.1667, 0.123], ["N", 0.3333, 0.5, 0.123], ["N", 0.5, 0.8333, 0.123], ["N", 0.5, 0.3333, 0.123], ["N", 0.6667, 0.6667, 0.123], ["N", 0.8333, 1.0, 0.123], ["N", 0.6667, 0.1667, 0.123], ["N", 0.8333, 0.5, 0.123], ["N", 0.0, 0.8333, 0.123], ["N", 1.0, 0.3333, 0.123], ["Ga", 0.1667, 0.6667, 0.1642], ["Ga", 0.3333, 1.0, 0.1642], ["Ga", 0.1667, 0.1667, 0.1642], ["Ga", 0.3333, 0.5, 0.1642], ["Ga", 0.5, 0.8333, 0.1642], ["Ga", 0.5, 0.3333, 0.1642], ["Ga", 0.6667, 0.6667, 0.1642], ["Ga", 0.8333, 1.0, 0.1642], ["Ga", 0.6667, 0.1667, 0.1642], ["Ga", 0.8333, 0.5, 0.1642], ["Ga", 0.0, 0.8333, 0.1642], ["Ga", 1.0, 0.3333, 0.1642], ["N", 0.0, 0.5, 0.1777], ["N", 0.1667, 0.8333, 0.1777], ["N", 0.0, 0.0, 0.1777], ["N", 0.1667, 0.3333, 0.1777], ["N", 0.3333, 0.6667, 0.1777], ["N", 0.3333, 0.1667, 0.1777], ["N", 0.5, 0.5, 0.1777], ["N", 0.6667, 0.8333, 0.1777], ["N", 0.5, 0.0, 0.1777], ["N", 0.6667, 0.3333, 0.1777], ["N", 0.8333, 0.6667, 0.1777], ["N", 0.8333, 0.1667, 0.1777], ["Ga", 0.0, 0.5, 0.2189], ["Ga", 0.1667, 0.8333, 0.2189], ["Ga", 0.0, 0.0, 0.2189], ["Ga", 0.1667, 0.3333, 0.2189], ["Ga", 0.3333, 0.6667, 0.2189], ["Ga", 0.3333, 0.1667, 0.2189], ["Ga", 0.5, 0.5, 0.2189], ["Ga", 0.6667, 0.8333, 0.2189], ["Ga", 0.5, 0.0, 0.2189], ["Ga", 0.6667, 0.3333, 0.2189], ["Ga", 0.8333, 0.6667, 0.2189], ["Ga", 0.8333, 0.1667, 0.2189], ["N", 0.1667, 0.6667, 0.2324], ["N", 0.3333, 1.0, 0.2324], ["N", 0.1667, 0.1667, 0.2324], ["N", 0.3333, 0.5, 0.2324], ["N", 0.5, 0.8333, 0.2324], ["N", 0.5, 0.3333, 0.2324], ["N", 0.6667, 0.6667, 0.2324], ["N", 0.8333, 1.0, 0.2324], ["N", 0.6667, 0.1667, 0.2324], ["N", 0.8333, 0.5, 0.2324], ["N", 0.0, 0.8333, 0.2324], ["N", 1.0, 0.3333, 0.2324], ["H", 0.3333, 1.0, 0.2539], ["H", 0.1667, 0.1667, 0.2539], ["H", 0.3333, 0.5, 0.2539], ["H", 0.5, 0.8333, 0.2539], ["H", 0.6667, 0.6667, 0.2539], ["H", 0.6667, 0.1667, 0.2539], ["H", 0.8333, 0.5, 0.2539], ["H", 0.0, 0.8333, 0.2539], ["H", 1.0, 0.3333, 0.2539], ["O", 0.9159, 0.7439, 0.8608], ["O", 0.8306, 0.8119, 0.6792], ["O", 0.4469, 0.969, 0.7815], ["O", 0.5275, 0.3218, 0.8591], ["O", 0.8781, 0.8733, 0.7454], ["Zr", 0.7521, 0.1556, 0.7059], ["O", 0.9973, 0.6499, 0.6755], ["O", 0.154, 0.8047, 0.9624], ["O", 0.5785, 0.7777, 0.6833], ["Zr", 0.1018, 0.4842, 0.8122], ["Zr", 0.7376, 0.5478, 0.9393], ["Zr", 0.4962, 0.8615, 0.6551], ["O", 0.5283, 0.0943, 0.9024], ["O", 0.768, 0.5866, 0.7991], ["Zr", 0.3257, 0.2254, 0.8401], ["O", 0.0925, 0.5196, 0.9098], ["Zr", 0.2544, 0.3146, 0.7684], ["Lu", 0.5747, 0.8799, 0.7701], ["Zr", 0.7647, 0.2272, 0.8029], ["O", 0.9016, 0.1292, 0.6903], ["O", 0.6824, 0.9745, 0.7311], ["Zr", 0.0212, 0.8598, 0.9373], ["O", 0.8305, 0.1619, 0.9601], ["O", 0.2546, 0.4351, 0.7359], ["O", 0.3302, 0.6864, 0.6305], ["O", 0.7436, 0.4941, 0.737], ["O", 0.6867, 0.5251, 0.6777], ["Zr", 0.4223, 0.1423, 0.7743], ["O", 0.3319, 0.8021, 0.9143], ["Zr", 0.1604, 0.6332, 0.6575], ["O", 0.0054, 0.9808, 0.6304], ["O", 0.9607, 0.2685, 0.8244], ["O", 0.2645, 0.0054, 0.7436], ["O", 0.1432, 0.9598, 0.6862], ["O", 0.1126, 0.0973, 0.8429], ["Zr", 0.0091, 0.8326, 0.6577], ["O", 0.132, 0.5276, 0.8541], ["O", 0.0444, 0.013, 0.9628], ["O", 0.9397, 0.8852, 0.8044], ["O", 0.7971, 0.2244, 0.9098], ["O", 0.4922, 0.0045, 0.6285], ["O", 0.3286, 0.7642, 0.682], ["Zr", 0.5259, 0.6944, 0.9349], ["O", 0.1253, 0.1538, 0.7359], ["Zr", 0.6378, 0.659, 0.6569], ["Lu", 0.1933, 0.1923, 0.9337], ["Zr", 0.2488, 0.813, 0.7692], ["O", 0.8332, 0.1554, 0.6302], ["O", 0.6326, 0.8116, 0.6303], ["O", 0.1794, 0.2351, 0.6825], ["O", 0.0849, 0.1443, 0.7865], ["O", 0.2151, 0.9985, 0.9173], ["Zr", 0.7744, 0.8177, 0.8819], ["O", 0.9921, 0.4943, 0.6316], ["O", 0.8026, 0.9211, 0.8462], ["O", 0.9207, 0.4293, 0.7892], ["Zr", 0.7422, 0.8378, 0.7151], ["Zr", 0.9798, 0.3262, 0.9349], ["O", 0.7676, 0.0547, 0.7932], ["O", 0.3266, 0.3894, 0.8603], ["O", 0.1699, 0.6867, 0.8023], ["O", 0.1317, 0.3141, 0.9605], ["Zr", 0.9901, 0.6205, 0.8773], ["O", 0.9298, 0.9174, 0.9089], ["O", 0.3679, 0.1966, 0.6316], ["O", 0.4331, 0.2518, 0.6864], ["Zr", 0.0568, 0.96, 0.7649], ["Zr", 0.5161, 0.4644, 0.8848], ["Lu", 0.4988, 0.2216, 0.9361], ["Zr", 0.8204, 0.4799, 0.6574], ["O", 0.3195, 0.051, 0.8544], ["O", 0.6542, 0.4011, 0.9074], ["O", 0.5564, 0.5544, 0.9603], ["O", 0.6424, 0.8641, 0.9609], ["O", 0.1787, 0.3213, 0.6302], ["O", 0.6615, 0.6422, 0.9123], ["O", 0.6777, 0.3462, 0.6287], ["Zr", 0.2562, 0.1253, 0.7089], ["O", 0.3428, 0.2004, 0.964], ["O", 0.633, 0.6387, 0.8576], ["O", 0.8221, 0.6625, 0.6322], ["O", 0.1732, 0.7897, 0.8669], ["O", 0.0131, 0.491, 0.9618], ["O", 0.3896, 0.5648, 0.904], ["Zr", 0.7337, 0.7248, 0.8184], ["O", 0.3737, 0.2668, 0.7996], ["O", 0.0919, 0.2801, 0.9058], ["O", 0.4431, 0.5088, 0.6821], ["O", 0.6284, 0.2463, 0.778], ["Lu", 0.1097, 0.8973, 0.8347], ["O", 0.7431, 0.308, 0.6821], ["Zr", 0.866, 0.5602, 0.7679], ["O", 0.6404, 0.872, 0.907], ["Lu", 0.5636, 0.4549, 0.7158], ["O", 0.8481, 0.4401, 0.8627], ["O", 0.6641, 0.1715, 0.8393], ["O", 0.6036, 0.7463, 0.7967], ["Lu", 0.3792, 0.6359, 0.7105], ["O", 0.3622, 0.7449, 0.7487], ["O", 0.9417, 0.6539, 0.9178], ["Zr", 0.0819, 0.3131, 0.7114], ["Zr", 0.1928, 0.6696, 0.941], ["O", 0.914, 0.2961, 0.7303], ["O", 0.2372, 0.4415, 0.796], ["O", 0.6732, 0.3714, 0.9626], ["Zr", 0.6781, 0.2695, 0.8742], ["O", 0.1454, 0.8026, 0.6321], ["O", 0.3859, 0.3049, 0.9119], ["O", 0.2205, 0.9765, 0.7953], ["O", 0.5287, 0.051, 0.9591], ["Lu", 0.992, 0.1476, 0.6495], ["Zr", 0.3458, 0.3439, 0.654], ["Zr", 0.943, 0.0792, 0.8187], ["O", 0.5719, 0.0346, 0.6816], ["Lu", 0.5395, 0.1793, 0.6557], ["O", 0.5847, 0.6586, 0.73], ["Zr", 0.3212, 0.949, 0.8904], ["Zr", 0.6646, 0.0398, 0.9316], ["O", 0.8588, 0.7143, 0.9645], ["Zr", 0.2088, 0.4531, 0.8826], ["O", 0.1518, 0.4857, 0.6868], ["O", 0.3462, 0.6567, 0.9615], ["O", 0.4058, 0.283, 0.7448], ["O", 0.5, 0.5042, 0.629], ["O", 0.039, 0.753, 0.76]]}, "structure_after_r2scan": {"lattice_angstrom": [[9.567, 5.524, 0.0], [-9.567, 5.524, 0.0], [0.0, 0.0, 47.448]], "sites_fractional": [["Ga", 0.9987, 0.4942, 0.5917], ["Ga", 0.1657, 0.8262, 0.5928], ["Ga", 0.9997, 0.992, 0.5906], ["Ga", 0.1675, 0.3303, 0.5909], ["Ga", 0.3334, 0.6656, 0.5913], ["Ga", 0.3356, 0.165, 0.5923], ["Ga", 0.5007, 0.4977, 0.5896], ["Ga", 0.6644, 0.8303, 0.5914], ["Ga", 0.4988, 0.9981, 0.5897], ["Ga", 0.667, 0.3317, 0.5898], ["Ga", 0.8318, 0.6622, 0.5919], ["Ga", 0.8314, 0.1626, 0.592], ["N", 0.1653, 0.6616, 0.5779], ["N", 0.3291, 0.9959, 0.5784], ["N", 0.1672, 0.1621, 0.5781], ["N", 0.3331, 0.4987, 0.5778], ["N", 0.4992, 0.8312, 0.5773], ["N", 0.4998, 0.3308, 0.577], ["N", 0.6678, 0.6652, 0.5777], ["N", 0.833, 0.9946, 0.578], ["N", 0.6667, 0.1645, 0.5773], ["N", 0.8348, 0.4986, 0.5777], ["N", 0.9997, 0.8263, 0.578], ["N", 0.0005, 0.3298, 0.5779], ["Ga", 0.1663, 0.6662, 0.537], ["Ga", 0.332, 0.9994, 0.5371], ["Ga", 0.167, 0.1661, 0.5369], ["Ga", 0.333, 0.5001, 0.5367], ["Ga", 0.5, 0.8329, 0.5365], ["Ga", 0.4997, 0.3326, 0.5364], ["Ga", 0.6675, 0.667, 0.5367], ["Ga", 0.8332, 0.9994, 0.537], ["Ga", 0.6672, 0.1665, 0.5365], ["Ga", 0.8341, 0.5005, 0.5368], ["Ga", 0.0001, 0.8321, 0.537], ["Ga", 0.0, 0.3331, 0.537], ["N", 0.0, 0.5, 0.5231], ["N", 0.1667, 0.8333, 0.5231], ["N", 0.0, 0.0, 0.5231], ["N", 0.1667, 0.3333, 0.5231], ["N", 0.3333, 0.6667, 0.5231], ["N", 0.3333, 0.1667, 0.5231], ["N", 0.5, 0.5, 0.5231], ["N", 0.6667, 0.8333, 0.5231], ["N", 0.5, 0.0, 0.5231], ["N", 0.6667, 0.3333, 0.5231], ["N", 0.8333, 0.6667, 0.5231], ["N", 0.8333, 0.1667, 0.5231], ["Ga", 0.0, 0.5, 0.4819], ["Ga", 0.1667, 0.8333, 0.4819], ["Ga", 0.0, 0.0, 0.4819], ["Ga", 0.1667, 0.3333, 0.4819], ["Ga", 0.3333, 0.6667, 0.4819], ["Ga", 0.3333, 0.1667, 0.4819], ["Ga", 0.5, 0.5, 0.4819], ["Ga", 0.6667, 0.8333, 0.4819], ["Ga", 0.5, 0.0, 0.4819], ["Ga", 0.6667, 0.3333, 0.4819], ["Ga", 0.8333, 0.6667, 0.4819], ["Ga", 0.8333, 0.1667, 0.4819], ["N", 0.1667, 0.6667, 0.4684], ["N", 0.3333, 1.0, 0.4684], ["N", 0.1667, 0.1667, 0.4684], ["N", 0.3333, 0.5, 0.4684], ["N", 0.5, 0.8333, 0.4684], ["N", 0.5, 0.3333, 0.4684], ["N", 0.6667, 0.6667, 0.4684], ["N", 0.8333, 1.0, 0.4684], ["N", 0.6667, 0.1667, 0.4684], ["N", 0.8333, 0.5, 0.4684], ["N", 0.0, 0.8333, 0.4684], ["N", 1.0, 0.3333, 0.4684], ["Ga", 0.1667, 0.6667, 0.4271], ["Ga", 0.3333, 1.0, 0.4271], ["Ga", 0.1667, 0.1667, 0.4271], ["Ga", 0.3333, 0.5, 0.4271], ["Ga", 0.5, 0.8333, 0.4271], ["Ga", 0.5, 0.3333, 0.4271], ["Ga", 0.6667, 0.6667, 0.4271], ["Ga", 0.8333, 1.0, 0.4271], ["Ga", 0.6667, 0.1667, 0.4271], ["Ga", 0.8333, 0.5, 0.4271], ["Ga", 0.0, 0.8333, 0.4271], ["Ga", 1.0, 0.3333, 0.4271], ["N", 0.0, 0.5, 0.4136], ["N", 0.1667, 0.8333, 0.4136], ["N", 0.0, 0.0, 0.4136], ["N", 0.1667, 0.3333, 0.4136], ["N", 0.3333, 0.6667, 0.4136], ["N", 0.3333, 0.1667, 0.4136], ["N", 0.5, 0.5, 0.4136], ["N", 0.6667, 0.8333, 0.4136], ["N", 0.5, 0.0, 0.4136], ["N", 0.6667, 0.3333, 0.4136], ["N", 0.8333, 0.6667, 0.4136], ["N", 0.8333, 0.1667, 0.4136], ["Ga", 0.0, 0.5, 0.3724], ["Ga", 0.1667, 0.8333, 0.3724], ["Ga", 0.0, 0.0, 0.3724], ["Ga", 0.1667, 0.3333, 0.3724], ["Ga", 0.3333, 0.6667, 0.3724], ["Ga", 0.3333, 0.1667, 0.3724], ["Ga", 0.5, 0.5, 0.3724], ["Ga", 0.6667, 0.8333, 0.3724], ["Ga", 0.5, 0.0, 0.3724], ["Ga", 0.6667, 0.3333, 0.3724], ["Ga", 0.8333, 0.6667, 0.3724], ["Ga", 0.8333, 0.1667, 0.3724], ["N", 0.1667, 0.6667, 0.3589], ["N", 0.3333, 1.0, 0.3589], ["N", 0.1667, 0.1667, 0.3589], ["N", 0.3333, 0.5, 0.3589], ["N", 0.5, 0.8333, 0.3589], ["N", 0.5, 0.3333, 0.3589], ["N", 0.6667, 0.6667, 0.3589], ["N", 0.8333, 1.0, 0.3589], ["N", 0.6667, 0.1667, 0.3589], ["N", 0.8333, 0.5, 0.3589], ["N", 0.0, 0.8333, 0.3589], ["N", 1.0, 0.3333, 0.3589], ["H", 0.3333, 1.0, 0.3374], ["H", 0.1667, 0.1667, 0.3374], ["H", 0.3333, 0.5, 0.3374], ["H", 0.5, 0.8333, 0.3374], ["H", 0.6667, 0.6667, 0.3374], ["H", 0.6667, 0.1667, 0.3374], ["H", 0.8333, 0.5, 0.3374], ["H", 0.0, 0.8333, 0.3374], ["H", 1.0, 0.3333, 0.3374], ["Ga", 0.998, 0.4984, 0.0008], ["Ga", 0.1661, 0.8335, 0.0007], ["Ga", 0.004, 0.0043, 0.9998], ["Ga", 0.1622, 0.3325, 0.999], ["Ga", 0.3358, 0.6662, 0.0016], ["Ga", 0.3323, 0.1716, 0.0017], ["Ga", 0.5043, 0.5043, 0.999], ["Ga", 0.665, 0.8393, 0.9989], ["Ga", 0.5013, 0.0076, 0.9987], ["Ga", 0.6686, 0.3399, 0.0011], ["Ga", 0.8366, 0.6769, 0.0025], ["Ga", 0.8324, 0.1666, 1.0], ["N", 0.1675, 0.666, 0.0134], ["N", 0.3332, 0.0019, 0.0129], ["N", 0.1653, 0.1704, 0.0143], ["N", 0.3336, 0.4976, 0.0128], ["N", 0.4986, 0.839, 0.0132], ["N", 0.5023, 0.339, 0.0141], ["N", 0.6667, 0.674, 0.0136], ["N", 0.8343, 0.0008, 0.0127], ["N", 0.6682, 0.1717, 0.0133], ["N", 0.836, 0.5069, 0.0137], ["N", 0.0049, 0.8397, 0.0146], ["N", 0.9974, 0.3326, 0.0139], ["Ga", 0.1667, 0.6665, 0.0548], ["Ga", 0.3338, 0.0001, 0.0544], ["Ga", 0.1661, 0.1673, 0.0549], ["Ga", 0.3332, 0.4986, 0.0543], ["Ga", 0.5002, 0.8347, 0.0545], ["Ga", 0.5004, 0.3347, 0.0549], ["Ga", 0.666, 0.6677, 0.0547], ["Ga", 0.8335, 0.9998, 0.0543], ["Ga", 0.6669, 0.1672, 0.0546], ["Ga", 0.8338, 0.5007, 0.055], ["Ga", 0.0011, 0.8348, 0.0553], ["Ga", 0.9998, 0.3328, 0.0548], ["N", 0.0, 0.5, 0.0682], ["N", 0.1667, 0.8333, 0.0682], ["N", 0.0, 0.0, 0.0682], ["N", 0.1667, 0.3333, 0.0682], ["N", 0.3333, 0.6667, 0.0682], ["N", 0.3333, 0.1667, 0.0682], ["N", 0.5, 0.5, 0.0682], ["N", 0.6667, 0.8333, 0.0682], ["N", 0.5, 0.0, 0.0682], ["N", 0.6667, 0.3333, 0.0682], ["N", 0.8333, 0.6667, 0.0682], ["N", 0.8333, 0.1667, 0.0682], ["Ga", 0.0, 0.5, 0.1095], ["Ga", 0.1667, 0.8333, 0.1095], ["Ga", 0.0, 0.0, 0.1095], ["Ga", 0.1667, 0.3333, 0.1095], ["Ga", 0.3333, 0.6667, 0.1095], ["Ga", 0.3333, 0.1667, 0.1095], ["Ga", 0.5, 0.5, 0.1095], ["Ga", 0.6667, 0.8333, 0.1095], ["Ga", 0.5, 0.0, 0.1095], ["Ga", 0.6667, 0.3333, 0.1095], ["Ga", 0.8333, 0.6667, 0.1095], ["Ga", 0.8333, 0.1667, 0.1095], ["N", 0.1667, 0.6667, 0.123], ["N", 0.3333, 1.0, 0.123], ["N", 0.1667, 0.1667, 0.123], ["N", 0.3333, 0.5, 0.123], ["N", 0.5, 0.8333, 0.123], ["N", 0.5, 0.3333, 0.123], ["N", 0.6667, 0.6667, 0.123], ["N", 0.8333, 1.0, 0.123], ["N", 0.6667, 0.1667, 0.123], ["N", 0.8333, 0.5, 0.123], ["N", 0.0, 0.8333, 0.123], ["N", 1.0, 0.3333, 0.123], ["Ga", 0.1667, 0.6667, 0.1642], ["Ga", 0.3333, 1.0, 0.1642], ["Ga", 0.1667, 0.1667, 0.1642], ["Ga", 0.3333, 0.5, 0.1642], ["Ga", 0.5, 0.8333, 0.1642], ["Ga", 0.5, 0.3333, 0.1642], ["Ga", 0.6667, 0.6667, 0.1642], ["Ga", 0.8333, 1.0, 0.1642], ["Ga", 0.6667, 0.1667, 0.1642], ["Ga", 0.8333, 0.5, 0.1642], ["Ga", 0.0, 0.8333, 0.1642], ["Ga", 1.0, 0.3333, 0.1642], ["N", 0.0, 0.5, 0.1777], ["N", 0.1667, 0.8333, 0.1777], ["N", 0.0, 0.0, 0.1777], ["N", 0.1667, 0.3333, 0.1777], ["N", 0.3333, 0.6667, 0.1777], ["N", 0.3333, 0.1667, 0.1777], ["N", 0.5, 0.5, 0.1777], ["N", 0.6667, 0.8333, 0.1777], ["N", 0.5, 0.0, 0.1777], ["N", 0.6667, 0.3333, 0.1777], ["N", 0.8333, 0.6667, 0.1777], ["N", 0.8333, 0.1667, 0.1777], ["Ga", 0.0, 0.5, 0.2189], ["Ga", 0.1667, 0.8333, 0.2189], ["Ga", 0.0, 0.0, 0.2189], ["Ga", 0.1667, 0.3333, 0.2189], ["Ga", 0.3333, 0.6667, 0.2189], ["Ga", 0.3333, 0.1667, 0.2189], ["Ga", 0.5, 0.5, 0.2189], ["Ga", 0.6667, 0.8333, 0.2189], ["Ga", 0.5, 0.0, 0.2189], ["Ga", 0.6667, 0.3333, 0.2189], ["Ga", 0.8333, 0.6667, 0.2189], ["Ga", 0.8333, 0.1667, 0.2189], ["N", 0.1667, 0.6667, 0.2324], ["N", 0.3333, 1.0, 0.2324], ["N", 0.1667, 0.1667, 0.2324], ["N", 0.3333, 0.5, 0.2324], ["N", 0.5, 0.8333, 0.2324], ["N", 0.5, 0.3333, 0.2324], ["N", 0.6667, 0.6667, 0.2324], ["N", 0.8333, 1.0, 0.2324], ["N", 0.6667, 0.1667, 0.2324], ["N", 0.8333, 0.5, 0.2324], ["N", 0.0, 0.8333, 0.2324], ["N", 1.0, 0.3333, 0.2324], ["H", 0.3333, 1.0, 0.2539], ["H", 0.1667, 0.1667, 0.2539], ["H", 0.3333, 0.5, 0.2539], ["H", 0.5, 0.8333, 0.2539], ["H", 0.6667, 0.6667, 0.2539], ["H", 0.6667, 0.1667, 0.2539], ["H", 0.8333, 0.5, 0.2539], ["H", 0.0, 0.8333, 0.2539], ["H", 1.0, 0.3333, 0.2539], ["O", 0.9136, 0.7048, 0.8521], ["O", 0.8297, 0.8056, 0.678], ["O", 0.4464, 0.9516, 0.78], ["O", 0.5243, 0.3188, 0.8583], ["O", 0.8822, 0.8579, 0.743], ["Zr", 0.7512, 0.1475, 0.7065], ["O", 0.9965, 0.6423, 0.6748], ["O", 0.144, 0.7992, 0.9618], ["O", 0.5772, 0.7671, 0.6828], ["Zr", 0.0971, 0.4639, 0.8122], ["Zr", 0.7332, 0.5433, 0.9381], ["Zr", 0.4968, 0.8537, 0.655], ["O", 0.5201, 0.088, 0.9037], ["O", 0.7548, 0.5624, 0.7965], ["Zr", 0.3206, 0.216, 0.8402], ["O", 0.0872, 0.5091, 0.9102], ["Zr", 0.2518, 0.2958, 0.7676], ["Lu", 0.5747, 0.8609, 0.77], ["Zr", 0.7588, 0.2099, 0.804], ["O", 0.8989, 0.1194, 0.6904], ["O", 0.6827, 0.9635, 0.7312], ["Zr", 0.01, 0.851, 0.9356], ["O", 0.8227, 0.1557, 0.9607], ["O", 0.2567, 0.4216, 0.7355], ["O", 0.3289, 0.6808, 0.6302], ["O", 0.7425, 0.4711, 0.7353], ["O", 0.6861, 0.5156, 0.6774], ["Zr", 0.4199, 0.1232, 0.7741], ["O", 0.3255, 0.7958, 0.9156], ["Zr", 0.1601, 0.6255, 0.6576], ["O", 0.0048, 0.9744, 0.6299], ["O", 0.9545, 0.2485, 0.8248], ["O", 0.2605, 0.9892, 0.743], ["O", 0.1449, 0.9516, 0.6852], ["O", 0.1103, 0.0817, 0.8415], ["Zr", 0.0077, 0.8242, 0.6571], ["O", 0.1233, 0.5161, 0.8543], ["O", 0.0299, 0.0046, 0.9612], ["O", 0.9381, 0.8675, 0.8032], ["O", 0.7877, 0.2118, 0.9105], ["O", 0.4934, 0.9975, 0.6283], ["O", 0.3281, 0.7541, 0.6818], ["Zr", 0.5097, 0.6816, 0.9358], ["O", 0.1239, 0.1428, 0.7351], ["Zr", 0.6373, 0.6494, 0.6565], ["Lu", 0.1859, 0.1856, 0.9339], ["Zr", 0.2467, 0.7936, 0.7686], ["O", 0.8387, 0.1528, 0.6295], ["O", 0.6312, 0.8036, 0.6299], ["O", 0.1787, 0.2248, 0.6821], ["O", 0.0812, 0.1228, 0.7852], ["O", 0.2016, 0.9906, 0.9165], ["Zr", 0.7428, 0.8132, 0.8823], ["O", 0.9929, 0.4897, 0.631], ["O", 0.8039, 0.9082, 0.8459], ["O", 0.9159, 0.4108, 0.7899], ["Zr", 0.7417, 0.8294, 0.7142], ["Zr", 0.9707, 0.3177, 0.935], ["O", 0.7633, 0.0398, 0.793], ["O", 0.3182, 0.3802, 0.8602], ["O", 0.174, 0.6645, 0.8011], ["O", 0.1258, 0.3097, 0.9605], ["Zr", 0.9837, 0.6038, 0.8752], ["O", 0.9113, 0.8928, 0.906], ["O", 0.3685, 0.1905, 0.631], ["O", 0.4327, 0.2422, 0.6862], ["Zr", 0.054, 0.9388, 0.7641], ["Zr", 0.5077, 0.4564, 0.8849], ["Lu", 0.4932, 0.2186, 0.9364], ["Zr", 0.8205, 0.4707, 0.6572], ["O", 0.3204, 0.0442, 0.8546], ["O", 0.6461, 0.3952, 0.907], ["O", 0.543, 0.5456, 0.9605], ["O", 0.6342, 0.8565, 0.9605], ["O", 0.1787, 0.3143, 0.6298], ["O", 0.6484, 0.6353, 0.9129], ["O", 0.6773, 0.3388, 0.6284], ["Zr", 0.255, 0.1143, 0.7085], ["O", 0.335, 0.1938, 0.964], ["O", 0.6306, 0.6316, 0.8586], ["O", 0.8205, 0.6549, 0.6317], ["O", 0.1702, 0.7816, 0.8682], ["O", 0.0027, 0.4841, 0.9618], ["O", 0.3816, 0.5567, 0.9037], ["Zr", 0.7404, 0.7044, 0.8188], ["O", 0.3669, 0.2438, 0.7994], ["O", 0.0801, 0.2677, 0.906], ["O", 0.4436, 0.499, 0.6817], ["O", 0.6265, 0.2281, 0.7776], ["Lu", 0.1098, 0.8839, 0.8339], ["O", 0.7447, 0.2978, 0.6814], ["Zr", 0.8611, 0.5373, 0.7669], ["O", 0.6207, 0.865, 0.9067], ["Lu", 0.5622, 0.4434, 0.7156], ["O", 0.8427, 0.4142, 0.8636], ["O", 0.65, 0.1524, 0.8398], ["O", 0.6131, 0.7352, 0.7976], ["Lu", 0.3781, 0.6235, 0.71], ["O", 0.3634, 0.729, 0.748], ["O", 0.9347, 0.6451, 0.9163], ["Zr", 0.082, 0.3029, 0.7113], ["Zr", 0.1815, 0.6615, 0.941], ["O", 0.9159, 0.2898, 0.7301], ["O", 0.2288, 0.4151, 0.7963], ["O", 0.6686, 0.3698, 0.9624], ["Zr", 0.6649, 0.2553, 0.8739], ["O", 0.1445, 0.7969, 0.6315], ["O", 0.377, 0.2939, 0.9114], ["O", 0.2186, 0.9514, 0.7945], ["O", 0.5211, 0.0489, 0.96], ["Lu", 0.9923, 0.1396, 0.6496], ["Zr", 0.345, 0.3356, 0.6537], ["Zr", 0.9393, 0.0615, 0.8173], ["O", 0.5725, 0.0256, 0.6815], ["Lu", 0.5399, 0.1713, 0.6557], ["O", 0.5866, 0.6491, 0.7294], ["Zr", 0.3135, 0.9414, 0.8908], ["Zr", 0.6537, 0.0329, 0.9327], ["O", 0.8508, 0.7075, 0.9638], ["Zr", 0.1994, 0.441, 0.8828], ["O", 0.1508, 0.474, 0.6863], ["O", 0.334, 0.6475, 0.9619], ["O", 0.4055, 0.2668, 0.7445], ["O", 0.4983, 0.4966, 0.6286], ["O", 0.0357, 0.7302, 0.7594]]}, "definitions": "The barrier for holes is the channel's valence edge less the insulator's, and that for electrons is the insulator's conduction edge less the channel's. By our own rule, the glass's valence edge passes over one filled level for every 20 anions, which in oxides usually puts it 0.2 to 0.7 eV under the highest, and with nitrogen can put it further. Its conduction edge passes over up to as many empty levels that are spread over fewer than ten atoms.", "run_times": ["r²SCAN and HSE06 on the channel's crystal (4 atoms): 11 s on 16 vCPUs (Intel Xeon).", "melt, quench and vibrations of the glass with PET-MAD, 6 runs (87 atoms): 1,240 to 1,305 s each on 4 vCPUs (AMD EPYC).", "r²SCAN relaxation of the glass in the DFT code, 6 runs (87 atoms): 275 to 957 s each on 16 vCPUs (Intel Xeon).", "levels of the glass in the DFT code, once with HSE06 and twice with dielectric-dependent PBE0, 6 runs (87 atoms): 251 to 501 s each on 16 vCPUs (Intel Xeon).", "melt and quench of the insulator on the channel with PET-MAD, 10 runs (293 atoms): 653 to 1,608 s each on 16 vCPUs (AMD EPYC, Intel Xeon).", "r²SCAN relaxation of the stack in the DFT code, 10 runs (383 atoms): 479 to 1,152 s each on 16 vCPUs (Intel Xeon)."]}